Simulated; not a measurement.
{"formula": "Ce2O(PO4)2", "space_group": "Cmce", "property": "relaxed structure and formation energy", "method": {"name": "r²SCAN", "program": "dft", "known_error": "On oxides and halides in our tests, it missed measured formation enthalpies by 0.07 eV per atom and volumes by 1% on average. Its competing phases and elements may have used any of our builds. Put on one zero, their energies agreed within 0.13 meV per atom in nine of ten, but about one magnetic run in fifty ended in another state."}, "notes": ["A learned potential took the relaxation's first steps, and DFT finished it. No distortion of lower symmetry was looked for, except any that an order of spins or orbitals brings, so the crystal may be unstable against one.", "The hull is built from a list of measured and predicted phases of these elements, in the same method. Most of those were relaxed by a learned potential and then loosely by DFT, which in a few left the potential's cell as it was.", "A label such as O1 counts that element's sites, in the structure's order.", "The formation energy is relative to fcc Ce, black P (measured enthalpies usually start from red P or else from white P, which lies higher) and O₂ molecules.", "The gap in r²SCAN is typically 20 to 30% too narrow, by our tests."], "structure": {"cell": {"a": 7.092, "b": 9.053, "c": 12.637}, "sites": [["Ce", "8f", 0, 0.2069, 0.0698], ["P", "8f", 0, 0.1078, 0.3576], ["O", "4a", 0, 0, 0], ["O", "8f", 0, 0.0587, 0.6237], ["O", "8f", 0, 0.1404, 0.2399], ["O", "16g", 0.1695, 0.1816, 0.4148]], "relaxed_in": "r²SCAN", "before_relaxation": {"source": "a guess, made by putting other elements into another crystal's structure, and relaxing or resizing it with learned potentials", "space_group": "Cmce", "cell": {"a": 7.09, "b": 9.017, "c": 12.646}, "sites": [["Ce", "8f", 0, 0.2073, 0.0706], ["P", "8f", 0, 0.109, 0.3578], ["O", "4a", 0, 0, 0], ["O", "8f", 0, 0.0578, 0.6242], ["O", "8f", 0, 0.1414, 0.2404], ["O", "16g", 0.1691, 0.1825, 0.4151]]}}, "values": {"formation_energy_eV_per_atom": -3.044, "energy_above_hull_meV_per_atom": 0, "cohesive_energy_eV_per_atom": 6.14, "band_gap_eV": 2.01, "gap_is_direct": true, "least_direct_gap_eV": 2.01, "density_g_per_cm3": 3.98, "volume_Å3_per_atom": 15.6, "magnetic_order": "none", "dimensions_of_bonding": 3, "is_polar": false, "nearest_neighbours_Å": {"P–O": 1.52, "Ce–O": 2.07}, "neighbours": {"Ce": "7 O at 2.07 to 2.51 Å [distorted CeO₇ pentagonal bipyramid]", "P": "4 O (1 at 1.52, 1 at 1.53 and 2 at 1.55 Å)", "O1": "2 Ce at 2.07 Å (180° apart)", "O2": "1 P at 1.53 Å and 1 Ce at 2.23 Å", "O3": "1 P at 1.52 Å and 1 Ce at 2.23 Å", "O4": "1 P at 1.55 Å and 2 Ce at 2.36 and 2.51 Å"}, "lowest_mixture_of_other_formulas": [{"formula": "CeP2O7", "space_group": "P2_12_12_1", "share_of_atoms": 0.769, "formation_energy_eV_per_atom": -2.79, "structure_is_by_analogy": true}, {"formula": "CeO2", "space_group": "Fm-3m", "share_of_atoms": 0.231, "formation_energy_eV_per_atom": -3.718, "structure_is_from": "the Materials Project"}], "energy_above_that_mixture_meV_per_atom": -40}, "notes_on_the_results": {"notes": ["Through its 7 O, Ce shares edges with 2 Ce and 1 P, and corners with 1 Ce and 4 P. Through its 4 O, P shares an edge with 1 Ce, and corners with 4 Ce.", "Learned potentials relaxed some other structures of this formula and put them higher, and DFT didn't calculate them. The nearest is in space group C2, and is estimated to lie about 120 meV per atom higher.", "The relaxed crystal is itself among the listed phases, one built by analogy with a form of U₂P₂O₉.", "No moments survive from a start with parallel spins.", "The band gap is direct, at Γ. The valence bands are as high at a point near k = (0.28, 0.04, 0.39), to within 0.01 eV. Here k is in the reciprocal axes of the conventional cell."]}, "run_times": {"relaxation_and_ground_state": ["The learned potential PET-MAD, first guess at the structure, which DFT may not use (26 atoms): 21 s on 4 vCPUs (AMD EPYC).", "r²SCAN single point (26 atoms, 24 k-points, spin-polarised): 39 s on 4 vCPUs (Intel Xeon).", "r²SCAN single point (26 atoms, 96 k-points): 11 s on 16 vCPUs (AMD EPYC).", "r²SCAN relaxation (26 atoms, 24 k-points, 5 steps): 9 s on 16 vCPUs (AMD EPYC).", "r²SCAN single point with band energies (26 atoms, 24 k-points, bands at 55 k-points): 10 s on 16 vCPUs (AMD EPYC).", "r²SCAN single point with band energies (26 atoms, 24 k-points, bands at 15 k-points): 29 s on 4 vCPUs (Intel Xeon).", "Together these used 14 vCPU-minutes."]}}